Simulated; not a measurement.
{"formula": "BiO(NO3)", "space_group": "Pcca", "property": "point defect", "of": {"defect": "Bi vacancy"}, "method": {"name": "r²SCAN+rVV10 supercell at one k-point, searched from several starting structures in PBEsol, corrected for its size, and set against HSE06's band edges", "program": "VASP 6.6.1, with our DFT code for the band edges and the permittivity, and pydefect 0.10.1 for the correction"}, "notes": ["Charges from +3 to −3 were calculated, in a supercell of 96 atoms whose images lie 11.3 Å apart. There, at one mean-value k-point, away from Γ, VASP relaxed 50 defect structures with PBEsol, and then, with r²SCAN+rVV10, the best at each charge that the defect held. A relaxation stops, often at its first step in the second functional, once it is predicted to gain under 4 meV more in the first or 8 meV in the second, and that gain is counted. One that runs out of steps may have up to 50 meV left. The size correction (after Kumagai and Oba) uses a static permittivity of 11 to 44 by axis.", "Each charge's spin was chosen at a k-point that splits degenerate levels, and in PBEsol unless another came close there, so a higher one may be the true one. Only the nearest neighbours are listed, so longer bonds may be left out.", "The remaining notes are on the crystal's structure and ground state.", "Without spin–orbit coupling, a wide gap in r²SCAN+rVV10 of an oxide of Bi is typically within about 10% of the measured edge of absorption.", "With spin–orbit coupling a gap in r²SCAN+rVV10 is usually too narrow, so it needn't be nearer the real one than the gap without."], "caution": "Some of these results are doubtful; see the notes after them.", "values": {"stable_charges": null, "transition_levels": null, "formation_energy_with_fermi_level_at_valence_band_top_eV": null, "formation_energy_with_fermi_level_in_mid_gap_eV": null}, "structure": {"cell": {"a": 5.63, "b": 9.223, "c": 5.646}, "sites": [["Bi", "4c", 0, 0.1321, 0.25], ["N", "4c", 0, 0.6366, 0.25], ["O", "4c", 0, 0.5067, 0.25], ["O", "4d", 0.25, 0, 0.0141], ["O", "8f", 0.1351, 0.2896, 0.8878]], "relaxed_in": "r²SCAN+rVV10", "starting_structure": "a guess, made by putting other elements into another crystal's structure, and relaxing or resizing it with learned potentials"}, "ground_state": {"method": "r²SCAN+rVV10", "program": "our DFT code", "energy_above_hull_meV_per_atom": 0, "magnetic_order": "none"}, "notes_on_the_results": {"notes": ["The band edges are HSE06's, by our DFT code, 4.1 eV apart. Aligned by the mean electrostatic potential, HSE06's valence-band top lies 0.66 eV below r²SCAN+rVV10's, and its conduction-band bottom 0.40 eV above r²SCAN+rVV10's, whose gap is 3.03 eV with the supercell's settings. These values leave out spin–orbit coupling, which narrows the ground state's gap by 0.60 eV. Unless it is said below, a deep level stays put while those edges move, so its depth changes by that edge's shift.", "The defect's levels aren't settled, since at a charge of +1, 0, −1 and −2 a run didn't finish or didn't settle.", "The study goes on without counting those runs of the defect, so none of the numbers below is settled. As the Fermi level rises through the gap, the defect's charge goes from +3 to +1, then −2, then −3. (+3/+1) lies 0.65 eV above the valence-band top and 3.45 eV below the conduction-band bottom. It takes more than one electron at once, but there the charge +2 lies 0.02 eV higher, so near that a negative U isn't shown. (+1/−2) isn't settled: at a charge of 0, a state that holds its hole may be missing. The charge of +1 may not be stable at all, since the state at a charge of 0 may lie lower. (−2/−3) lies 1.44 eV above the valence-band top and 2.65 eV below the conduction-band bottom: its hole traps itself on and around one O (one with 1 N neighbour). That comes from the closed shell's own orbital, counted from the band edge, which avoids the self-interaction that spreads such a carrier. This level moves with that edge, so HSE06's shift is no part of its depth.", "At a charge of −3, its 8 nearest O (at first 2.29 to 2.63 Å away) move by up to 0.3 Å outwards. At a charge of +1, with two unpaired electrons and 91% of the atoms' spin on two O, one O atom nearby moves 1.7 Å towards the site, and then has 1 O at 1.23 Å. At a charge of +3, one O atom nearby moves 2.4 Å, into the empty site, and then has 2 O at 1.33 to 1.50 Å, while one other O atom moves 1.7 Å towards the site, and 4 atoms have between them formed 3 O–O bonds of 1.33 to 1.52 Å. At a charge of −2 the defect has the trapped hole. 45% of its orbital is on one O, with 52% in all on two more O nearby. The first O's bond to N, of 1.22 Å, lengthens by 0.02 Å. At another O, the angle between its two bonds closes from 127° to 117°.", "Formation energy, not settled: 0.86 eV with the Fermi level in mid-gap (1.21 eV at the valence-band top and −5.29 eV at the conduction-band bottom), with a chemical potential, counted from the element at 0 K, of −3.24 eV for Bi, in equilibrium with N₂ gas at 1000 K and 1 bar and solid Bi₅O₇(NO₃) from the Materials Project. By these energies the crystal can't form from N₂ and O₂ at 1000 K and 1 bar (−1.03 eV for N and −1.10 eV for O), so the growth that needs the least of those gases is taken, whether or not it is the best. Where the energy is below zero, the defect would form until it had moved the Fermi level.", "At a charge of −2 the defect can capture an electron from the conduction-band bottom, which frees 2.65 eV. Its luminescence isn't settled, since its levels aren't, so these numbers are only for information. The atoms then move, by 3.8 amu^½ Å in mass-weighted distance, and give 0.92 eV to phonons, so the emission peaks at 1.73 eV. Of that relaxation, 0.30 eV is the correction for the cell's size, mostly for the ions' polarisation beyond it. The motion and its forces are only those within the cell. By the forces that set off that motion, the phonons' mean energy is 89 meV, and so the Huang–Rhys factor is 10. That makes the band 0.68 eV wide at half its height in the cold, and 0.70 eV at 300 K. The two states' parabolas cross 0.81 eV up, which is the classical barrier to capture without light. Any error in HSE06's gap passes into these energies.", "At a charge of +3, +2, +1, 0, −1 and −2 at least one starting structure didn't settle, or rearranged the whole cell, and is left out. At a charge of −1 or above, the vacancy's holes can bond the anions around it in many ways. So further starting structures brought those anions together, or moved one towards the empty site. The most promising new structures, if any, were also relaxed in r²SCAN+rVV10, and count where it finds them clearly lower. A still lower one isn't ruled out.", "These further numbers aren't settled. A state at a charge of 0 isn't counted, since this method can't put a further, loosely held hole on the same footing as the trapped first one. If it is counted, then by r²SCAN+rVV10's own states, at +3, +2, +1, 0, −1, −2 and −3, without the trapped one, the metastable (0/−1) lies 0.20 eV above the valence-band top, and (+1/−3) lies 1.12 eV above the valence-band top. A carrier in a wide orbital is counted from its band edge there, and moves with it from r²SCAN to HSE06. The energy of so spread a hole depends on the cell. At its one k-point, the perfect crystal's highest filled level lies 0.07 eV below the valence-band top."], "on_the_method": {"known_error": "This sort of defect wasn't checked systematically, but donors' levels deeper than 0.1 eV were 0.4 eV from measured ones on average, and anion vacancies' 0.6 eV; formation energies were 0.5 eV off for Schottky and Frenkel pairs, nearly all in halides, and a like calculation of neutral oxygen vacancies was 0.8 eV off."}}, "run_times": {"this_property": ["Our DFT code, r²SCAN single point (24 atoms, 36 k-points): 14 s on 4 vCPUs (AMD EPYC).", "Our DFT code, r²SCAN single point (24 atoms, 150 k-points): 9 s on 16 vCPUs (AMD EPYC).", "Our DFT code, r²SCAN single point with band energies, 3 runs (24 atoms, 36 k-points): from 8 s (bands at 50 k-points) to 10 s (bands at 44 k-points) on 16 vCPUs (AMD EPYC), summing to 28 s.", "Our DFT code, HSE06 single point with band energies, 2 runs (24 atoms, 18 k-points): 50 s (bands at 1 k-point) and 61 s (bands at 3 k-points) on 16 vCPUs (Intel Xeon).", "Our DFT code, r²SCAN single point with band energies (24 atoms, 64 k-points, bands at 4 k-points): 25 s on 4 vCPUs (Intel Xeon).", "Our DFT code, r²SCAN DFPT Γ-point phonons, permittivity and Born charges with their ground state (24 atoms, 36 k-points, further k-points of its own for the field's response): 1.8 min on 16 vCPUs (Intel Xeon).", "Our DFT code, r²SCAN DFPT Γ-point phonons with their ground state (24 atoms, 120 k-points): 2.4 min on 16 vCPUs (Intel Xeon).", "pydefect, finite-size charge corrections, 62 runs: 2 to 6 s each on 4 vCPUs, summing to 2.9 min.", "Its runs, timed or not, include those on the perfect crystal, and any on an element, but not those behind its hull of competing phases."]}}